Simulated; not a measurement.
{"step": "AlI2* → AlI* + I*", "face": "Al₃Ta(110)", "about": "Part of a network of reactions for the thermal atomic layer deposition of Al3Ta on itself. The slab was cut from the crystal at rev-vdW-DF2's lattice (a = 3.846, c = 8.550 Å), and is 8.1 Å thick, with its lowest 57% of atoms held and Al outermost. In rev-vdW-DF2 it had the lowest surface energy of 23 endings of 9 low-index faces that aren't polar, each in its smallest cell, at chemical potentials midway between those of the film's equilibria with its two neighbouring solids. In rev-vdW-DF2's tests of this slab with Cl, CO and an adatom, a finer k-mesh than the energies' moved an energy of adsorption by up to 0.01 eV (0.7%), a wider cell (where the site was the same) by 0.01 eV (0.6%), and more held layers by 0.04 eV (2.3%), where the percentages are of those energies' mean size.", "method": "Plane-wave PAW DFT in our DFT code. rev-vdW-DF2 made the structures and vibrations, from starts that learned potentials proposed, and r²SCAN+rVV10, optB88-vdW and RPBE are single points on those structures. optB88-vdW is close kin to rev-vdW-DF2, so their agreement shows little, and RPBE has no dispersion, so it binds large fragments too weakly. A star marks what is adsorbed. Each fragment is alone in its cell on a clean face, where a film that grows is crowded and rough. Energies are electronic, with no zero-point energy unless they say so. The slab is Al66Ta18, with its lowest 48 atoms held, in a cell of 1.40 nm² by 25 Å, with a dipole correction. Its k-mesh is 2×2 shifted for structures and 3×3 for energies, which are extrapolated from a Gaussian smearing of 0.2 eV. Each energy had a search for lower electronic states. rev-vdW-DF2's also tested for a magnet, and the other methods have spin only where it found one. Wavenumbers are with the slab held still, so by the reduced mass the stretch of a bond to one of its atoms is too low, by up to about half where that atom is much the lighter. Reactants and products are each at their lowest found, and apart, from runs that aren't among those timed here. Atoms count as bonded within 1.22 times the sum of their covalent radii plus 0.1 Å, and hollows of different stacking aren't told apart.", "search": "The learned potential PET-MAD began 18 scans and 40 guesses with the bonds half made, and refined the lowest, which it also tried at 24 other places. Another learned potential climbed from 32 copies of the lowest tops. DFT tried 3 of the lowest paths, and a lower one may exist. Moves between sites and conformers are taken to be faster than the step. One calculator jumped between all these structures, which is the likely cause of any warning on its trajectory's energy.", "known_errors": ["Against 15 barriers of small molecules on Ru, Rh, Ir and NiAl, derived from measurements (three are those of functionals that match molecular beams, one of them RPBE), the mean absolute error was 0.41 eV (46% of the mean size) in rev-vdW-DF2, 0.50 (55%) in r²SCAN+rVV10, 0.35 (39%) in optB88-vdW and 0.16 (18%) in RPBE. On average rev-vdW-DF2 put the 7 from the gas 0.56 eV (77%) too low, the 5 splittings on the surface 0.29 eV (31%) too low and the 3 recombinations 0.28 eV (22%) too high. In rev-vdW-DF2, 29 differences between them of over 0.2 eV (0.87 on average) were 58% off, and 86% had the right sign. So rev-vdW-DF2 missed our pass mark (0.2 eV and 25%, with differences under 50% off and 85% right in sign). RPBE met it. Trends between faces are barely tested. No measured case had a halogen, a precursor or a large ligand, or was on Mo or a silicide.", "In all 26 whole reactions that were checked against tabulated enthalpies (of metal halides, carbonyls and RuO₄), all four methods put the way from the gaseous precursor to the film too far uphill, by a mean 1.6 to 1.9 eV a molecule (47% to 57% of the mean size). Their spread doesn't show this error, and how it's shared among the steps is unknown.", "A random 162 steps were searched again on PET-MAD alone, about three times as hard and from another seed. In rev-vdW-DF2 its top was over 0.1 eV lower (about 14% of a typical barrier) in 24, and that much higher in 11. Only 10 of the lower ones were converged saddles that lead to the products, and those were at most 0.5 eV lower.", "As a test of the program alone, VASP made r²SCAN+rVV10 single points on the same structures for 1099 steps of smaller fragments without spin. Its barriers differed from our DFT code's by a mean 0.004 eV (0.6% of their mean size), and by at most 0.03."], "outcome": "The top is a saddle that was converged on DFT's forces, with a negative curvature along its mode. DFT relaxations from its two sides gave the structures before and after it. Those could stop at 0.05 eV/Å, so either may be a shelf and no true minimum.", "top_above_the_reactants_eV": {"rev-vdW-DF2": 0.32, "r²SCAN+rVV10": 0.41, "optB88-vdW": 0.31, "RPBE": 0.35, "range": "0.10 eV, 29% of their mean size (0.10 eV without RPBE)"}, "reaction_energy_eV": {"rev-vdW-DF2": 0.38, "r²SCAN+rVV10": 0.52, "optB88-vdW": 0.34, "RPBE": 0.37, "range": "0.18 eV, 45% of their mean size (0.18 eV without RPBE)", "signs": "agree"}, "rates": {"about": "By transition-state theory, at kT/h over the highest in free energy of the top and the two sides, with no tunnelling, diffusion or count of equivalent paths. Where two fragments meet, a constant is per site, and is to be multiplied by both coverages. The adsorbate's atoms vibrate harmonically on a rigid slab, with imaginary modes and those under 50 cm⁻¹ raised to that, which understates the entropy of what is loosely bound.", "°C": [200, 300, 400], "forward": {"rev-vdW-DF2_zero_point_change_to_the_top_eV": 0.0, "rev-vdW-DF2_prefactor_over_the_top_at_300_°C_per_s": "1.4e+12", "log10_rate_constant_per_s": {"rev-vdW-DF2": [8.8, 9.4, 9.8], "r²SCAN+rVV10": [7.3, 8.3, 9.1], "optB88-vdW": [8.9, 9.5, 9.9], "RPBE": [8.4, 9.1, 9.5], "range": [1.6, 1.2, 0.8], "range_without_RPBE": [1.6, 1.2, 0.8]}}, "backward": {"rev-vdW-DF2_zero_point_change_to_the_top_eV": -0.01, "rev-vdW-DF2_prefactor_over_the_top_at_300_°C_per_s": "1.8e+12", "log10_rate_constant_per_s": {"rev-vdW-DF2": [12.9, 12.8, 12.7], "r²SCAN+rVV10": [13.0, 13.1, 13.1], "optB88-vdW": [12.7, 12.6, 12.6], "RPBE": [12.5, 12.5, 12.5], "range": [0.5, 0.6, 0.6], "range_without_RPBE": [0.3, 0.5, 0.5]}}}, "in_rev-vdW-DF2": {"apart": {"AlI2*": "Al to 4 Al and 1 Ta; I to 1 Al (×2)", "AlI*": "Al to 4 Al and 1 Ta; I to 1 Al", "I*": "I to 2 Al"}, "along_the_path": {"before": {"eV_against_the_top_on_the_structures_mesh": -0.36, "parting_Al1–I3_Å": 2.63, "bonded": "Al to 4 Al and 1 Ta; I to 1 Al (×2)"}, "top": {"eV_against_the_top_on_the_structures_mesh": 0.0, "parting_Al1–I3_Å": 3.56, "bonded": "Al to 4 Al and 1 Ta; I to 1 Al; I to 2 Al"}, "after": {"eV_against_the_top_on_the_structures_mesh": 0.0, "parting_Al1–I3_Å": 3.88, "bonded": "Al to 4 Al and 1 Ta; I to 1 Al; I to 2 Al"}}, "at_the_top": {"bonds_to_the_slab_Å": {"Al1–Al(s)": [2.51, 2.83, 2.9, 3.12], "Al1–Ta(s)": [2.63], "I2–Al(s)": [3.15], "I3–Al(s)": [2.79, 2.97]}, "own_bonds_Å": {"Al1–I2": 2.6}, "bader_charge_e": "not given, as its basins were doubtful", "work_function_eV": {"clean": 4.01, "with_it": 4.39}, "d_band_centre_of_the_bonded_atoms_when_clean_eV": 0.47, "largest_move_of_a_slab_atom_Å": 0.51, "wavenumbers_cm-1": "13i 24 27 33 85 96 138 228 359", "structure_Å": "Al1 0.00 0.00 1.22; I2 -0.62 1.73 3.06; I3 3.03 -1.32 2.54; Ta(s) 0.59 0.40 -1.31; Al(s) -2.14 0.27 -1.04; Al(s) 1.83 -1.82 0.07; Al(s) -0.81 2.52 0.02; Al(s) -0.94 -2.16 0.34; Al(s) 4.60 -1.80 0.08"}}, "notes": ["In rev-vdW-DF2, r²SCAN+rVV10, optB88-vdW the top lies below the reactants or the products, so the barrier is only the rise to the higher of those."], "notes_on_the_results": {"doubts": ["AlI* moves an atom of the slab by 0.86 Å, so it doesn't simply lie on the face as that was cut."]}, "run_times": ["a search for a fragment's poses with the learned potential PET-MAD (87 atoms): 730 s on 16 vCPUs (Intel Xeon).", "a search for a step's saddles with the learned potential PET-MAD (87 atoms): 1,024 s on 16 vCPUs (Intel Xeon).", "rev-vdW-DF2 search for a saddle and its ends in our DFT code, with the learned potential PET-MAD choosing the steps, 2 runs (87 atoms): 339 to 569 s each on 16 vCPUs (AMD EPYC).", "rev-vdW-DF2 relaxation of a slab in our DFT code (84 atoms): 35 s on 16 vCPUs (AMD EPYC).", "rev-vdW-DF2 single point on a slab in our DFT code, with a search for lower electronic states, 3 runs (84 to 87 atoms): 18 to 643 s each on 16 vCPUs (AMD EPYC, Intel Xeon).", "r²SCAN+rVV10 single point on a slab in our DFT code, with a search for lower electronic states, 2 runs (84 to 87 atoms): 124 to 126 s each on 16 vCPUs (AMD EPYC).", "optB88-vdW single point on a slab in our DFT code, with a search for lower electronic states, 2 runs (84 to 87 atoms): 29 to 194 s each on 16 vCPUs (AMD EPYC, Intel Xeon).", "RPBE single point on a slab in our DFT code, with a search for lower electronic states, 2 runs (84 to 87 atoms): 28 to 35 s each on 16 vCPUs (AMD EPYC).", "searches for saddles and their ends with a learned potential, and not DFT (87 atoms): 7 s on one shared H100.", "rev-vdW-DF2 force constants of an adsorbate by finite differences in our DFT code (87 atoms): 252 s on 16 vCPUs (AMD EPYC)."]}